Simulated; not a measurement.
{"formula": "La3Au3Bi4", "space_group": "I-43d", "property": "lattice thermal conductivity", "of": {"temperature_K": 300}, "method": {"name": "the phonons' Boltzmann equation with three-phonon, four-phonon and isotope scattering, and wave-like tunnelling between branches, on forces from r²SCAN+rVV10", "program": "The DFT code, phono3py 4.13 and FourPhonon 1.3, with our own scripts for the force constants", "known_error": "In our test of r²SCAN near 300 K on 44 crystals that are bonded in three dimensions, it lay typically 13% above single crystals' measured values and 50% above polycrystals', and one in ten was off by a factor of 2."}, "notes": ["The crystal is taken as perfectly ordered, and any mixing of its elements on one kind of site, as in a solid solution, would usually lower the conductivity, and greatly if their masses differ widely.", "The conductivity is a mean over directions, for the perfect lattice as it is at 0 K, whether or not that survives to this temperature.", "The force constants were fitted to the forces in 50 randomly displaced supercells, with Born charges found by perturbation theory with r²SCAN.", "The strongest bonds set the cubic forces' share, which says little of a loosely held atom.", "The carriers' medians are weighted by the heat that each mode carries, and that of the free path needn't be the product of the other two. These medians follow whichever modes still carry the heat, so more scattering can raise them.", "Branches are counted from the lowest at each wavevector.", "The phonons' mesh has 343 wavevectors, and a listed mode's share of the heat is that of all its equivalent wavevectors together. The modes nearest Γ also stand for the longer waves that the mesh misses, so their shares, and those of the lowest frequencies, depend on the mesh.", "Tunnelling between branches is in the conductivity, and is left out of the shares of the heat and of the medians.", "The grains' walls are taken to scatter every phonon.", "Wavevectors q are in the reciprocal axes of the conventional cell.", "The vibrations are calculated without spin–orbit coupling, which can shift them with such heavy atoms.", "The remaining notes are on the crystal's structure and ground state.", "The ground state's band edges weren't searched for again with spin–orbit coupling, so its gap with that may be too wide. The ground state's two gaps alone don't show whether spin–orbit coupling has inverted the bands.", "Without spin–orbit coupling, the gap in r²SCAN+rVV10 of a compound of Pb, Bi or Po can be far wider than the real one, as it is in PbTe and Bi₂Te₃.", "With spin–orbit coupling a gap in r²SCAN+rVV10 is usually too narrow, unless the bands are inverted, so it needn't be nearer the real one than the gap without."], "values": {"conductivity_W_per_m_K": 1.6, "isotopically_pure_conductivity_W_per_m_K": 1.6, "conductivity_in_100_nm_grains_W_per_m_K": 0.98, "frequency_below_which_heat_is_carried_in_100_nm_grains_cm-1": {"50%": 30, "90%": 73}, "percent_of_heat_by_the_lowest_three_branches_in_100_nm_grains": 76, "lattice_thermal_diffusivity_mm2_per_s": 1.1, "isochoric_heat_capacity_MJ_per_m3_K": 1.48, "heat_carriers": {"median_free_path_nm": 62, "median_speed_km_per_s": 1.7, "median_lifetime_ps": 25, "percent_of_heat_capacity_that_carries_half_the_heat": 0.38}, "frequency_below_which_heat_is_carried_cm-1": {"50%": 25, "90%": 54}, "percent_of_heat_by_frequency_cm-1": {"0 to 20": 27, "20 to 30": 37, "30 to 40": 18, "40 to 50": 7, "50 to 60": 4, "60 to 70": 0, "70 to 80": 1, "80 to 90": 1, "over 90": 4}, "percent_of_heat_by_branch": {"1": 30, "2": 23, "3": 31, "4": 1, "5": 1, "6": 2, "7 to 60": 12}, "modes_that_carry_the_most_heat": [{"branch": 3, "at": "q = (1/7, 1/7, 0)", "equivalent_wavevectors": 12, "frequency_cm-1": 22, "speed_km_per_s": 3.2, "lifetime_ps": 44, "percent_of_heat": 15.0}, {"branch": 1, "at": "q = (1/7, 1/7, 0)", "equivalent_wavevectors": 12, "frequency_cm-1": 11, "speed_km_per_s": 1.7, "lifetime_ps": 120, "percent_of_heat": 11.3}, {"branch": 3, "at": "q = (2/7, 1/7, 1/7)", "equivalent_wavevectors": 24, "frequency_cm-1": 37, "speed_km_per_s": 2.9, "lifetime_ps": 22, "percent_of_heat": 8.7}, {"branch": 2, "at": "q = (1/7, 1/7, 0)", "equivalent_wavevectors": 12, "frequency_cm-1": 12, "speed_km_per_s": 1.9, "lifetime_ps": 75, "percent_of_heat": 8.5}, {"branch": 1, "at": "q = (2/7, 1/7, 1/7)", "equivalent_wavevectors": 24, "frequency_cm-1": 20, "speed_km_per_s": 1.6, "lifetime_ps": 36, "percent_of_heat": 4.6}, {"branch": 3, "at": "q = (2/7, 0, 0)", "equivalent_wavevectors": 6, "frequency_cm-1": 30, "speed_km_per_s": 3.0, "lifetime_ps": 35, "percent_of_heat": 4.4}, {"branch": 2, "at": "q = (2/7, 1/7, 1/7)", "equivalent_wavevectors": 24, "frequency_cm-1": 20, "speed_km_per_s": 1.7, "lifetime_ps": 26, "percent_of_heat": 3.5}, {"branch": 1, "at": "q = (3/7, 2/7, 1/7)", "equivalent_wavevectors": 48, "frequency_cm-1": 29, "speed_km_per_s": 1.4, "lifetime_ps": 21, "percent_of_heat": 3.3}], "heat_capacity_weighted_anharmonic_linewidth_percent_of_frequency": 1.4, "cubic_forces_at_classical_thermal_displacements_percent_of_harmonic": 20, "four_phonon_percent_of_heat_carrying_phonons_scattering": 4, "tunnelling_percent_of_conductivity": 8}, "structure": {"cell": {"a": 10.334}, "sites": [["La", "12a", 0.375, 0, 0.25], ["Au", "12b", 0.875, 0, 0.25], ["Bi", "16c", 0.0874, 0.0874, 0.0874]], "relaxed_in": "r²SCAN+rVV10", "starting_structure": "a calculated one from the Materials Project"}, "ground_state": {"method": "r²SCAN+rVV10", "program": "dft", "energy_above_hull_meV_per_atom": 0, "magnetic_order": "none"}, "notes_on_the_results": {"notes": ["The conductivity would be 4% higher without four-phonon scattering, and unchanged in the relaxation-time approximation.", "Our own correction for the longest sound waves, which phono3py's mesh samples poorly, gives 17% of the conductivity.", "Tunnelling isn't calculated again for the mean values without four-phonon scattering, with one isotope of each element and in grains, but is held at 0.13 W/(m K).", "By the fitted force constants, the lowest optical mode at Γ is 45 cm⁻¹, with 59% of its kinetic energy on Au, 25% on Bi and 16% on La; and the lowest mode of the waves that double the cell, at N, is 35 cm⁻¹, moving the atoms mostly across the wavevector, with 42% of its kinetic energy on Au, 38% on Bi and 20% on La. Under 40 cm⁻¹ the fit can be off by tens of cm⁻¹, and can hide a weak instability.", "A separate calculation of its harmonic spectrum, by frozen waves, found no imaginary mode at its own wavevectors."]}, "run_times": {"this_property": ["Drawing of randomly displaced supercells: 2 s on 4 vCPUs (AMD EPYC).", "r²SCAN+rVV10 single point, 54 runs: from 20 s (60 atoms, 4 k-points) to 3.5 min (100 atoms, 12 k-points) on 16 vCPUs (AMD EPYC), summing to 49 min.", "r²SCAN DFPT permittivity and Born charges with their ground state (20 atoms, 5×5×5 k-mesh, further k-points of its own for the field's response): 3.4 min on 16 vCPUs (AMD EPYC).", "phono3py and FourPhonon, phonon Boltzmann transport with three-phonon scattering and randomly sampled four-phonon processes, after a fit of force constants to given forces (20 atoms, 343 three-phonon q-points): 87 s on 16 vCPUs (Intel Xeon).", "Together these used 14 vCPU-hours."]}}